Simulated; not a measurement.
{"formula": "PrBO3", "space_group": "Pnma", "property": "point defect", "of": {"defect": "B vacancy"}, "method": {"name": "r²SCAN supercell at one k-point, searched from several starting structures in PBEsol, corrected for its size, and set against HSE06's band edges", "program": "VASP 6.6.1, with our DFT code for the band edges and the permittivity, and pydefect 0.10.1 for the correction"}, "notes": ["Charges from +3 to −3 were calculated, in a supercell of 80 atoms whose images lie 10.1 Å apart. There, at one mean-value k-point, away from Γ, VASP relaxed 39 defect structures with PBEsol, and then, with r²SCAN, the best at each charge that the defect held. A relaxation stops, often at its first step in the second functional, once it is predicted to gain under 4 meV more in the first or 8 meV in the second, and that gain is counted. One that runs out of steps may have up to 50 meV left. The size correction (after Kumagai and Oba) uses a static permittivity of 11.2 to 14.6 by axis.", "Aligned by the mean electrostatic potential, HSE06's valence-band top lies 0.80 eV below r²SCAN's, and its conduction-band bottom 0.31 eV above r²SCAN's, whose gap is 5.24 eV with the supercell's settings. The 4f electrons of Pr are held in the core, so any band edge, level or trapping that they would bring is left out. Unless it is said below, a deep level stays put while those edges move, so its depth changes by that edge's shift.", "The competing phases have Pr only as trivalent, so a real phase with another valence could raise the defect's least cost.", "At a charge of −1 or above, the vacancy's holes can bond the anions around it in many ways. So further starting structures brought those anions together, or moved one towards the empty site. The most promising new structures, if any, were also relaxed in r²SCAN, and count where it finds them clearly lower. A still lower one isn't ruled out. A real Pr ion may take a hole itself, and turn tetravalent, so a state or level that has holes on other atoms may not be real.", "The remaining notes are on the crystal's structure and ground state.", "Pr is calculated as trivalent, with its 4f electrons held in the core, so their moment and levels are left out. Its PAW file is pslibrary's, regenerated with an added f projector that was set by agreement with VASP.", "Pr's filled 4f level can really lie above the anions' bands, and narrow the gap greatly.", "The gap in r²SCAN is usually too narrow, unless a real 4f level lies inside it."], "caution": "Some of these results are doubtful; see the notes after them.", "structure": {"cell": {"a": 5.799, "b": 5.074, "c": 8.178}, "sites": [["Pr", "4c", 0.2428, 0.25, 0.0846], ["B", "4c", 0.0837, 0.25, 0.7384], ["O", "4c", 0.0992, 0.25, 0.5717], ["O", "8d", 0.0878, 0.0167, 0.8234]], "relaxed_in": "r²SCAN", "starting_structure": "a calculated one from the Materials Project"}, "values": {"host_band_gap_eV": 6.34, "stable_charges": [2, 1, -1, -2, -3], "transition_levels": [{"charges": "+2/+1", "above_valence_band_eV": 0.78, "below_conduction_band_eV": 5.56}, {"charges": "+1/-1", "above_valence_band_eV": 2.28, "below_conduction_band_eV": 4.06}, {"charges": "-1/-2", "above_valence_band_eV": 2.78, "below_conduction_band_eV": 3.57}, {"charges": "-2/-3", "above_valence_band_eV": 2.94, "below_conduction_band_eV": 3.4}], "formation_energy_with_fermi_level_at_valence_band_top_eV": {"+2": -0.01, "+1": 0.77, "0": 3.27, "-1": 5.34, "-2": 8.12, "-3": 11.06}, "formation_energy_with_fermi_level_in_mid_gap_eV": 1.55, "growth_for_these_energies": {"favours_the_defect": "most", "chemical_potentials_from_elements_at_0_K_eV": {"B": -5.86}, "in_equilibrium_with": ["O₂ gas at 1000 K and 1 bar", "solid Pr₂O₃ from the Materials Project"]}, "opposite_growth": {"chemical_potentials_from_elements_at_0_K_eV": {"B": -0.14}, "in_equilibrium_with": ["solid B₆O from the Materials Project", "solid PrB₆ from the Materials Project"], "adds_to_formation_energy_eV": 5.72}, "unpaired_electrons": {"+2": 1, "+1": 0, "-1": 0, "-2": 1, "-3": 0}, "capture_of_a_carrier": {"charge_before": -2, "captures": "electron", "zero_phonon_line_eV": 3.4, "relaxation_energy_eV": 1.27, "mean_phonon_energy_meV": 52, "huang_rhys_factor": 24.6, "classical_barrier_to_nonradiative_capture_eV": 0.9, "emission_peak_if_radiative_eV": 2.13, "emission_width_at_300_K_eV": 0.69}}, "ground_state": {"method": "r²SCAN", "program": "our DFT code", "energy_above_hull_meV_per_atom": 0, "magnetic_order_without_4f_moments": "none"}, "notes_on_the_results": {"notes": ["The level (+1/−1) takes more than one electron at once (negative U), and there the charge 0 lies 0.21 eV higher.", "At a charge of −3, its 3 nearest O (at first 1.37 Å away) move about 0.3 Å outwards. At a charge of −2, with one unpaired electron and 89% of the atoms' spin on two O, its 3 nearest O (at first 1.37 Å away) move by 0.1 to 0.4 Å outwards. At a charge of −1, its 3 nearest O (at first 1.37 Å away) move by up to 0.4 Å outwards and 0.3 Å inwards, and two O have formed a bond of 1.50 Å. At a charge of +1, one O atom nearby moves 1.1 Å, into the empty site, and then has 2 O at 1.45 Å. At a charge of +2, with one unpaired electron and 91% of the atoms' spin on three O, one O atom nearby moves 1.2 Å, into the empty site, and then has 2 O at 1.35 Å.", "At a charge of −2 the defect can capture an electron from the conduction-band bottom, which frees 3.40 eV. The atoms then move, by 3.0 amu^½ Å in mass-weighted distance, and give 1.27 eV to phonons, so the emission peaks at 2.13 eV. Of that relaxation, 0.41 eV is the correction for the cell's size, mostly for the ions' polarisation beyond it. The motion and its forces are only those within the cell. By the forces that set off that motion, the phonons' mean energy is 52 meV, and so the Huang–Rhys factor is 25. That makes the band 0.60 eV wide at half its height in the cold, and 0.69 eV at 300 K. The two states' parabolas cross 0.90 eV up, which is the classical barrier to capture without light. Any error in HSE06's gap passes into these energies. Stiff modes rule the phonons' mean energy, so the Huang–Rhys factor is a lower bound. The electron is taken from its band's edge, though by this method it first traps itself in this crystal, by 0.69 eV, which would lower the zero-phonon line by as much. In our tests in GaN, this method's emission peaks were 0.15 to 0.9 eV too low.", "With the Fermi level at the valence-band top, the formation energy is 1.67 eV at a charge of +3. By these runs that charge is never stable, and in a larger cell the defect may not keep it.", "O₂ is taken as no richer than at 1000 K and 1 bar, and all else is at 0 K. With the Fermi level less than 2.66 eV below the conduction-band bottom its energy is below zero, so it would form until it had pushed the Fermi level back.", "The level (+2/+1) lies inside r²SCAN's own valence band, and would leave the gap if it moved with that edge to HSE06's. The charge −2 is stable by only 0.08 eV, which is within this method's error, so it may not be stable at all. Only the nearest neighbours are listed, so longer bonds may be left out. HSE06 often makes so wide a gap too narrow, by a few tenths of an eV or, in the widest, by over 2 eV, so levels may lie further from one edge or both than is given, and one just inside the true gap may be missed. The edges' error also passes into the formation energies of charged states, and of those with a shallow or localised carrier.", "The remaining notes are on the crystal's structure and ground state.", "Only estimates put some other structures of this formula higher, so one may still be lower. They rest on stored DFT results in VASP's r²SCAN, shifted by a fit to the scale of our DFT code's r²SCAN. Only the shift depends on structures that a learned potential relaxed."], "on_the_method": {"known_error": "This sort of defect wasn't checked systematically, but donors' levels deeper than 0.1 eV were 0.4 eV from measured ones on average, and anion vacancies' 0.6 eV; formation energies were 0.5 eV off for Schottky and Frenkel pairs, nearly all in halides, and a like calculation of neutral oxygen vacancies was 0.8 eV off."}}, "run_times": {"this_property": ["Our DFT code, r²SCAN single point (20 atoms, 36 k-points): 9 s on 4 vCPUs (AMD EPYC).", "Our DFT code, HSE06 single point with band energies (20 atoms, 24 k-points, bands at 1 k-point): 40 s on 16 vCPUs (AMD EPYC).", "Our DFT code, r²SCAN single point with band energies (20 atoms, 90 k-points, bands at 4 k-points): 12 s on 4 vCPUs (AMD EPYC).", "Our DFT code, r²SCAN DFPT Γ-point phonons, permittivity and Born charges with their ground state (20 atoms, 36 k-points, 144-point k-mesh for the field's response in a reduced basis): 3.3 min on 16 vCPUs (AMD EPYC).", "pydefect, finite-size charge corrections, 44 runs: 2 to 4 s each on 4 vCPUs (AMD EPYC), summing to 1.7 min.", "Its runs, timed or not, include those on the perfect crystal, and any on an element, but not those behind its hull of competing phases."]}}